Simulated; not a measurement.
{"formula": "Li3NiCoMnO6", "space_group": "C2", "property": "the electronic and static permittivities, Born charges and optical vibrations at Γ", "method": {"name": "the dielectric response, starting from the crystal as relaxed in r²SCANh", "program": "our DFT code", "run_in": "r²SCAN, with HSE06's ε∞", "as_run": ["A magnet's response isn't set up here in r²SCANh, so the crystal was relaxed again in r²SCAN. Its cell is then 0.6% larger, and its gap on the k-mesh is 1.70 eV."], "in_general": "Perturbation theory gives the electronic permittivity and, except in most magnets, the Born charges. Where it can't take the ground state's functional, another stands in. Harmonic vibrations give the ions' part. Against measurements, r²SCAN's electronic permittivity was typically 5% off (HSE06's 2%), at worst 31% high or 66% low, and the top frequency 3%. Across 120 crystals, r²SCAN's static permittivity was typically 4% off below 20, and 21% above. Our DFT code gives the electrons' response and force constants. A repeat uses VASP. Our own scripts take slopes where runs give only forces or Berry phases, impose symmetry and sum rules, find the modes, and apply Gonze and Lee's formulas.", "caveats": ["Our DFT code calculated the vibrations at Γ and the Born charges in r²SCAN, from the forces and the Berry phases with atoms moved, for the relaxed crystal, in its magnetic order. Perturbation theory here doesn't take that functional with spin, so the electronic permittivity is HSE06's, on the same structure. In our tests HSE06's electronic permittivity was 5% below the measured one in MnO, and 7 to 25% below PBEsol+U's in four oxides.", "The real crystal has Ni, Co and Mn mixed on one site. This is an ordered model of it."]}, "notes": ["A magnet's response isn't set up here in r²SCANh, so the crystal was relaxed again in r²SCAN. Its cell is then 0.6% larger, and its gap on the k-mesh is 1.70 eV.", "Our DFT code calculated the vibrations at Γ and the Born charges in r²SCAN, from the forces and the Berry phases with atoms moved, for the relaxed crystal, in its magnetic order. Perturbation theory here doesn't take that functional with spin, so the electronic permittivity is HSE06's, on the same structure. In our tests HSE06's electronic permittivity was 5% below the measured one in MnO, and 7 to 25% below PBEsol+U's in four oxides."], "structure": {"cell": {"a": 4.939, "b": 8.529, "c": 4.995, "beta": 109.4}, "sites": [["Li", "2a", 0, 0, 0], ["Li", "2a", 0, 0.3324, 0], ["Li", "2a", 0, 0.6703, 0], ["Ni", "2b", 0, 0.1668, 0.5], ["Co", "2b", 0, 0.8333, 0.5], ["Mn", "2b", 0, 0.4996, 0.5], ["O", "4c", 0.222, 0.665, 0.7254], ["O", "4c", 0.2469, 0.4909, 0.2784], ["O", "4c", 0.2497, 0.3441, 0.7239]], "relaxed_in": "r²SCANh", "starting_structure": "a calculated one from the Materials Project"}, "values": {"electronic_permittivity": "4.83 (in HSE06, on the structure from r²SCAN)", "static_permittivity": 15.1, "refractive_index": "2.197 (in HSE06, on the structure from r²SCAN)", "birefringence": "0.456 (in HSE06, on the structure from r²SCAN)", "lowest_optical_vibration_at_Γ_in_cm⁻¹": "190 (in r²SCAN)", "highest_vibration_at_Γ_without_the_longitudinal_shift_in_cm⁻¹": "609 (in r²SCAN)", "highest_vibration_at_Γ_with_the_longitudinal_shift_in_cm⁻¹": 704}, "notes_on_the_results": {"notes": ["Electronic permittivity ε∞, with the ions held: 5.43 along b, and from 3.56 to 5.49 in the plane of a and c, with a mean of 4.83. Well below the gap and above the vibrations, the mean gives a refractive index of 2.197, and the birefringence is 0.456.", "Born charges in e, as means over directions, with their range over an element's sites: Li +1.29 to +1.30, Ni +1.79, Co +2.09, Mn +4.03, O −2.00 to −1.95.", "Static permittivity, with the ions free and the cell held: 16.2 along b, and from 11.0 to 18.0 in the plane of a and c, with a mean of 15.1. Of the 10.3 that the ions add to the mean, 1.79 comes from the vibration at 214 cm⁻¹ (kinetic energy 84% Li) and 1.41 from that at 236 cm⁻¹ (91% Li). The lowest vibration that adds 0.1 or more is at 190 cm⁻¹ (60% Ni, 12% O, 11% Li and 10% Mn), and adds 0.62. The polar vibrations' mean frequency, weighted by what each adds and taken over inverse squares, is 291 cm⁻¹.", "Optical vibrations at Γ, without the longitudinal shift, run from 190 to 609 cm⁻¹, and number 33. The lowest one's kinetic energy is 60% Ni, 12% O, 11% Li and 10% Mn, and the highest one's 100% O. With the field that a long polar wave brings, the highest frequency in any direction is 704 cm⁻¹, and that vibration's kinetic energy is 64% O and 18% Mn.", "For comparison, the crystal was relaxed again and calculated wholly in PBEsol, with a U of 3.32 eV on Co, 3.9 eV on Mn and 6.2 eV on Ni. Its volume there is 0.6% larger. That gives a mean electronic permittivity of 5.74 and a static one of 16.0, with the lowest vibration at 187 cm⁻¹."]}, "run_times": {"this_calculation": ["Our DFT code, r²SCAN single point (24 atoms, 48 k-points, spin-polarised): 24 s on 4 vCPUs (AMD EPYC).", "Our DFT code, r²SCAN single point (24 atoms, 224 k-points, spin-polarised): 36 s on 16 vCPUs (AMD EPYC).", "Our DFT code, r²SCAN relaxation (24 atoms, 48 k-points, spin-polarised, 5 steps): 13 s on 16 vCPUs (AMD EPYC).", "Our DFT code, r²SCAN single point with band energies, 3 runs (24 atoms, 224 k-points, spin-polarised): from 22 s (bands at 20 k-points) to 30 s (bands at 124 k-points) on 16 vCPUs (AMD EPYC), summing to 79 s.", "Our DFT code, r²SCAN finite-difference Γ-point phonons with their ground state (24 atoms, 80 k-points, spin-polarised): 52 min on 16 vCPUs (AMD EPYC).", "Our DFT code, r²SCAN single point with Berry-phase polarisation, 37 runs (24 atoms, 144 k-points, spin-polarised): 72 s to 5.6 min each on 16 vCPUs, summing to 80 min.", "Our DFT code, HSE06 single point (24 atoms, 18 k-points, spin-polarised): 30 s on 16 vCPUs (Intel Xeon).", "Our DFT code, HSE06 DFPT permittivity and Born charges with their ground state (24 atoms, 18 k-points, spin-polarised): 16 min on 16 vCPUs (AMD EPYC).", "Our DFT code, PBEsol+U single point (24 atoms, 48 k-points, spin-polarised): 16 s on 4 vCPUs (AMD EPYC).", "Our DFT code, PBEsol+U single point (24 atoms, 224 k-points, spin-polarised): 27 s on 16 vCPUs (AMD EPYC).", "Our DFT code, PBEsol+U relaxation (24 atoms, 48 k-points, spin-polarised, 5 steps): 9 s on 16 vCPUs (AMD EPYC).", "Our DFT code, PBEsol+U single point with band energies, 3 runs (24 atoms, 224 k-points, spin-polarised): from 17 s (bands at 10 k-points) to 35 s (bands at 124 k-points) on 16 vCPUs (AMD EPYC), summing to 73 s.", "Our DFT code, PBEsol+U DFPT Γ-point phonons, permittivity and Born charges with their ground state (24 atoms, 80 k-points, 320-point k-mesh for the field's response in a reduced basis, spin-polarised): 44 min on 16 vCPUs (AMD EPYC).", "Together these used 53 vCPU-hours."]}}